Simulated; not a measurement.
{"formula": "CdS", "space_group": "P6_3mc", "property": "Raman spectrum", "method": {"name": "harmonic modes at Γ, from force constants by displacements in r²SCAN+rVV10, and Born charges and Raman tensors by perturbation theory in r²SCAN, with Placzek's formula for a powder's areas at 532 nm and 300 K, off resonance", "program": "The DFT code, with our own scripts for the modes, their symmetries and their areas", "known_error": "In our tests on 40 insulators, half of 110 measured Raman lines were met within 1.4%, and nine in ten within 7%; the line of largest area was the one that is measured strongest in 8 of 10 crystals (whose spectra we took from memory), and no efficiency was set against a measured one."}, "notes": ["Strongest means of largest area. Widths aren't calculated, and a narrow line may stand taller.", "Only a few kinds of bond are examined in naming a mode's motion, so it may also stretch others.", "Polar modes are given at their transverse frequencies, with only the Raman area that is scattered within about 15 cm⁻¹ of those. Their longitudinal and oblique waves scatter at other frequencies, and are left out of the lines, the total and the shares.", "Stability away from Γ wasn't calculated.", "The remaining notes are on the crystal's structure and ground state.", "A crystal with this formula and space group has been made, but this one began from another, predicted structure, and needn't have the same arrangement of atoms.", "The gap in r²SCAN+rVV10 is typically 20 to 30% too narrow, by our tests."], "caution": "Some of these results are doubtful; see the notes after them.", "values": {"lines_allowed_by_symmetry": 16, "strongest_line_cm-1": 239, "strongest_line_percent_of_area": 43, "strongest_line_efficiency_1e-9_per_cm_per_sr": 73, "total_efficiency_1e-9_per_cm_per_sr": 170, "lines": [{"frequency_cm-1": 24, "symmetry": "E2", "area_percent_of_strongest": null, "kinetic_energy_and_motion": "Cd 80%, S 20%"}, {"frequency_cm-1": 25, "symmetry": "E2", "area_percent_of_strongest": null, "kinetic_energy_and_motion": "Cd 80%, S 20%"}, {"frequency_cm-1": 36, "symmetry": "E1", "area_percent_of_strongest": null, "kinetic_energy_and_motion": "Cd 82%, S 18%"}, {"frequency_cm-1": 37, "symmetry": "E1", "area_percent_of_strongest": null, "kinetic_energy_and_motion": "Cd 82%, S 18%"}, {"frequency_cm-1": 39, "symmetry": "E2", "area_percent_of_strongest": null, "kinetic_energy_and_motion": "Cd 83%, S 17%"}, {"frequency_cm-1": 119, "symmetry": "A1", "area_percent_of_strongest": 1, "kinetic_energy_and_motion": "Cd 92%"}, {"frequency_cm-1": 120, "symmetry": "A1", "area_percent_of_strongest": "<1", "kinetic_energy_and_motion": "Cd 92%"}, {"frequency_cm-1": 233, "symmetry": "A1", "area_percent_of_strongest": 63, "kinetic_energy_and_motion": "S 78%, Cd 22%; stretches Cd–S"}, {"frequency_cm-1": 235, "symmetry": "E1", "area_percent_of_strongest": 57, "kinetic_energy_and_motion": "S 78%, Cd 22%; stretches Cd–S"}, {"frequency_cm-1": 239, "symmetry": "E2", "area_percent_of_strongest": 100, "kinetic_energy_and_motion": "S 80%, Cd 20%; stretches Cd–S"}, {"frequency_cm-1": 241, "symmetry": "E2", "area_percent_of_strongest": 3, "kinetic_energy_and_motion": "S 80%, Cd 20%; stretches Cd–S"}, {"frequency_cm-1": 248, "symmetry": "E1", "area_percent_of_strongest": "<1", "kinetic_energy_and_motion": "S 82%, Cd 18%; stretches Cd–S"}, {"frequency_cm-1": 250, "symmetry": "E1", "area_percent_of_strongest": "<1", "kinetic_energy_and_motion": "S 82%, Cd 18%; stretches Cd–S"}, {"frequency_cm-1": 253, "symmetry": "E2", "area_percent_of_strongest": 4, "kinetic_energy_and_motion": "S 83%, Cd 17%; stretches Cd–S"}, {"frequency_cm-1": 299, "symmetry": "A1", "area_percent_of_strongest": "<1", "kinetic_energy_and_motion": "S 92%; stretches Cd–S"}, {"frequency_cm-1": 300, "symmetry": "A1", "area_percent_of_strongest": 3, "kinetic_energy_and_motion": "S 92%; stretches Cd–S"}], "optical_modes_by_where_symmetry_allows_them": {"Raman": "6E2", "Raman and infrared": "5A1 + 5E1", "neither Raman nor infrared": "6B1"}, "mean_electronic_permittivity": 5.46}, "measured": ["Measured on CdS (wurtzite, P63mc): electronic permittivity 5.4.", "Measured on CdS (wurtzite, P63mc): electronic permittivity 5.2 (298 K).", "Measured on CdS (hexagonal, P63mc): electronic permittivity 5.3 (298 K)."], "structure": {"cell": {"a": 4.139, "c": 20.245}, "sites": [["Cd", "2a", 0, 0, 0], ["Cd", "2b", "1/3", "2/3", 0.1665], ["Cd", "2b", "1/3", "2/3", 0.8332], ["S", "2a", 0, 0, 0.1252], ["S", "2b", "1/3", "2/3", 0.2917], ["S", "2b", "1/3", "2/3", 0.9584]], "relaxed_in": "r²SCAN+rVV10", "starting_structure": "a calculated one from the Alexandria database"}, "ground_state": {"method": "r²SCAN+rVV10", "program": "dft", "energy_above_hull_meV_per_atom": 0, "magnetic_order": "none"}, "notes_on_the_results": {"notes": ["Its lines under 50 cm⁻¹ aren't counted among the strongest, in the shares or in the efficiencies. They lie close to the laser's own line, and their areas go nearly as the inverse square of an unsure frequency. As calculated, and in percent of the strongest line above 50 cm⁻¹, those areas are 10 at 24, 78 at 25, under 1 at 36, 1 at 37 and 13 at 39 cm⁻¹.", "For the three strongest lines above 50 cm⁻¹, the sites with at least 15% of the kinetic energy are: S2 (47%) and S3 (18%) in the E2 line at 239 cm⁻¹; S2 (26%), S3 (26%) and S1 (25%) in the A1 line at 233 cm⁻¹; S2 (28%), S1 (26%) and S3 (24%) in the E1 line at 235 cm⁻¹. An element's sites are numbered in the structure's order.", "With a least direct gap of only 1.54 eV in r²SCAN+rVV10, the Raman strengths are rough, and in our test a gap of 1.2 eV gave ZnO the wrong strongest line. They grow fast as a gap narrows, so any error in the gap shows in them, and a laser of 2.33 eV that is near the real gap, or above it, gives other strengths, by resonance."]}, "run_times": {"this_property": ["r²SCAN+rVV10 finite-difference Γ-point phonons with their ground state (12 atoms, 98 k-points): 78 s on 16 vCPUs (AMD EPYC).", "r²SCAN DFPT permittivity and Born charges with their ground state (12 atoms, 98 k-points, 200-point k-mesh for the density and further k-points of its own for the field's response): 51 s on 16 vCPUs (AMD EPYC).", "r²SCAN DFPT Raman tensors and χ⁽²⁾ with their ground state (12 atoms, 72 k-points, 432-point k-mesh for the density and further k-points of its own for the field's response): 5.5 min on 16 vCPUs (AMD EPYC).", "Together these used 2.1 vCPU-hours."]}}